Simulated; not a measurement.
{"formula": "LaIrAl2", "space_group": "Cmcm", "property": "electric field gradients and quadrupole couplings", "method": {"name": "r²SCAN", "program": "dft", "known_error": "These runs use's own PAW data, which differ from the ground state's."}, "notes": ["The gradients are for atoms at rest. Vzz is the tensor's principal value of largest size. A coupling is the size of eQVzz/h, for the isotope's tabulated quadrupole moment Q (Stone, IAEA, INDC(NDS)-0833, 2021).", "Spin–orbit coupling is left out, which can move the gradients at and beside Ir. In our tests it moved some heavy elements' by next to nothing, and Bi's in Bi₂Se₃ by over half."], "caution": "Some of these results are doubtful; see the notes after them.", "structure": {"cell": {"a": 4.236, "b": 10.854, "c": 7.287}, "sites": [["La", "4c", 0, 0.0547, 0.25], ["Ir", "4c", 0, 0.7855, 0.25], ["Al", "8f", 0, 0.327, 0.0586]], "relaxed_in": "r²SCAN", "starting_structure": "a calculated one from the Alexandria database"}, "values": {"sites": {"La": {"Vzz_1e21_V_per_m2": 14.2, "asymmetry": 0.9, "isotope": "139La", "quadrupole_coupling_size_MHz": 70.8, "highest_NQR_line_MHz": 13.9}, "Ir": {"Vzz_1e21_V_per_m2": 27.2, "asymmetry": 0.22, "Vzz_axis": "along b", "isotope": "191Ir", "quadrupole_coupling_size_MHz": 537, "highest_NQR_line_MHz": 271}, "Al": {"Vzz_1e21_V_per_m2": 2.83, "asymmetry": 0.02, "isotope": "27Al", "quadrupole_coupling_size_MHz": 10.0, "highest_NQR_line_MHz": 3.01}}}, "ground_state": {"method": "r²SCAN", "program": "dft", "energy_above_hull_meV_per_atom": 0, "magnetic_order": "none"}, "notes_on_the_results": {"notes": ["By Löwdin's projections in the DFT code, Ir's d orbitals hold 8.19 electrons, and dxy + dx²−y² − (dxz + dyz)/2 − dz² is 0.00, with z along the axis of Vzz. These counts move charge from anions to cations, so they compare only between sites with like neighbours, and to about 0.03 electron. A positive imbalance makes Vzz more positive, but uneven p orbitals, which aren't counted, often outweigh it.", "The gradient at Ir is less sure than the known error says.", "At La and Al, a coarser mesh of k-points may change the gradient by up to a quarter, or by 0.04 × 10²¹ V/m² where it is small.", "Where the asymmetry is near 1, Vzz's sign and axis say little."]}, "run_times": {"this_property": ["r²SCAN single point with electric field gradients (8 atoms, 2,520 k-points): 3.3 min on 4 vCPUs (Intel Xeon).", "r²SCAN single point with electric field gradients on a coarser k-mesh as a check (8 atoms, 1,344 k-points): 63 s on 4 vCPUs (Intel Xeon).", "r²SCAN single point (8 atoms, 540 k-points): 20 s on 4 vCPUs (AMD EPYC).", "Together these used 19 vCPU-minutes."]}}